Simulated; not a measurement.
{"formula": "CsBa2Ti2F11", "space_group": "I-4m2", "property": "effective masses", "method": {"name": "r²SCAN+U without spin–orbit coupling or phonons, as the bare bands' conductivity masses, averaged over each edge's carriers at 300 K", "program": "The DFT code and BoltzTraP2 26.3.1"}, "notes": ["A carrier's mass is the harmonic mean over directions.", "The distance to the next band is the least at one k-point, among the states within 0.1 eV of the edge.", "A density-of-states mass is that of one band with both spins which would hold as many carriers.", "The moments are held in their order, which a real crystal may have lost at 300 K. Another order, even of nearly the same energy, can halve or double a heavy mass.", "Values are capped at 50 mₑ. A heavier mass is only rough, and the interpolation's noise can make it far too light.", "These masses can depend strongly on the U, and with the same U two codes differed by a quarter in one of our tests. Real carriers in such a crystal may hop as small polarons, which are left out.", "Coordinates of k are in the reciprocal axes of the conventional cell.", "The remaining notes are on the crystal's structure and ground state.", "In our tests on five chlorides and bromides, the gap in r²SCAN with a U was up to 1.5 eV too narrow. We have tested no fluoride, whose gap may be several eV too narrow.", "r²SCAN+U can choose the wrong magnetic order, or give one to a crystal that really has none.", "A U can give moments to a compound with one d electron that really has none, as it does the metal SrVO₃, and VO₂, whose ions really pair.", "With a U, an order of the d orbitals can distort a crystal far more than it really does."], "caution": "Some of these results are doubtful; see the notes after them.", "structure": {"cell": {"a": 5.967, "c": 16.048}, "sites": [["Cs", "2a", 0, 0, 0], ["Ba", "2c", 0, 0.5, 0.25], ["Ba", "2d", 0, 0.5, 0.75], ["Ti", "4e", 0, 0, 0.3762], ["F", "2b", 0, 0, 0.5], ["F", "4e", 0, 0, 0.2515], ["F", "16j", 0.2276, 0.2343, 0.3642]], "relaxed_in": "r²SCAN+U (U = 1.4 eV on Ti)", "starting_structure": "a calculated one, made by putting other elements into a structure from the Materials Project or the Crystallography Open Database and relaxing it with the learned potential PET-OMat"}, "values": {"electron_mass_mₑ": 41, "electron_masses_by_direction_mₑ": {"in the ab plane": 29, "along c": "over 50"}, "electron_density_of_states_mass_mₑ": 12, "effective_density_of_conduction_states_at_300_K_per_cm3": 1.1e+21, "conduction_bottom_at": "zone-boundary point k = (0, 0, 1)", "distance_to_the_next_conduction_band_of_its_spin_eV": 0.0, "distance_to_the_conduction_bottom_of_the_other_spin_eV": 0.65, "hole_mass_mₑ": "over 50", "hole_masses_by_direction_mₑ": {"in the ab plane": "over 50", "along c": "over 50"}, "hole_density_of_states_mass_mₑ": 21, "effective_density_of_valence_states_at_300_K_per_cm3": 2.4e+21, "valence_top_at": "zone-boundary point k = (0.5, 0.5, 0)", "distance_to_the_next_valence_band_of_its_spin_eV": 0.0, "distance_to_the_valence_top_of_the_other_spin_eV": "over 3"}, "ground_state": {"method": "r²SCAN+U", "program": "dft", "energy_above_hull_meV_per_atom": 13, "magnetic_order": "ferromagnetic", "kind_of_order_is_decided_in_this_method": false}, "notes_on_the_results": {"notes": ["Electrons, whose edge lies at the zone-boundary point k = (0, 0, 1): 29.1 mₑ in the ab plane and 220 along c, with a harmonic mean of 40.9. Their density-of-states mass, that of one band with both spins which would hold as many carriers as all their valleys do, is 12.3 mₑ. At the edge's own wavevector, the next band of its spin lies 0.05 eV higher. Among the states within 0.1 eV of the edge, that vertical distance falls to zero. The other spin's edge lies about 0.65 eV higher.", "Holes, whose edge lies at the zone-boundary point k = (0.5, 0.5, 0): 80 mₑ in the ab plane and 510 along c, with a harmonic mean of 110. Their density-of-states mass, that of one band with both spins which would hold as many carriers as all their valleys do, is 21.2 mₑ. At the edge's own wavevector, the next band of its spin lies 0.08 eV lower. Among the states within 0.1 eV of the edge, that vertical distance falls to zero. The other spin's edge lies about 4.61 eV lower.", "A check of the slopes at some points suggests that the interpolation makes the electrons about 12% too heavy.", "The remaining notes are on the crystal's structure and ground state.", "The crystal's structure is within 0.1 Å of space group I4/mmm.", "The crystal's relaxation began in space group I4/mmm with 16 atoms in the primitive cell, and didn't keep that symmetry.", "The magnetic order is undecided, since the lowest states are too close to rank with confidence."], "on_the_method": {"known_error": "We have no test on magnets or on bands as narrow as its electrons' and holes', whose masses depend strongly on the functional and the U, and whose real carriers often hop as small polarons."}}, "run_times": {"this_property": ["r²SCAN+U single point with band energies, 4 runs (16 atoms, 200 k-points, spin-polarised): from 31 s (bands at 27 k-points) to 69 s (bands at 320 k-points) on 16 vCPUs, summing to 3.2 min.", "BoltzTraP2, band interpolation and Boltzmann transport (16 atoms, 6 bands, 27 irreducible k-points): 4 s on 4 vCPUs (AMD EPYC).", "Together these used 51 vCPU-minutes."]}}